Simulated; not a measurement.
{"formula": "Zr4C2BiP", "space_group": "P-6m2", "property": "electric field gradients and quadrupole couplings", "method": {"name": "r²SCAN", "program": "dft", "known_error": "In our tests on 74 crystals, 83 quadrupole couplings of various elements lay typically 10% from the measured ones, and within 25% four times in five, though small ones can be far off."}, "notes": ["The gradients are for atoms at rest. Vzz is the tensor's principal value of largest size. A coupling is the size of eQVzz/h, for the isotope's tabulated quadrupole moment Q (Stone, IAEA, INDC(NDS)-0833, 2021, and for Bi arXiv:2503.19488). A site's number counts its element's sites in the structure's order. The gradients are calculated with harder PAW data than usual, which can change the gradients at elements other than Bi by about a tenth.", "Spin–orbit coupling is left out, which can move the gradients at and beside Bi. In our tests it moved some heavy elements' by next to nothing, and Bi's in Bi₂Se₃ by over half.", "At Zr1, Zr2, C and P, a coarser mesh of k-points may change the gradient by up to a quarter, or by 0.04 × 10²¹ V/m² where it is small."], "values": {"sites": {"Zr1": {"Vzz_1e21_V_per_m2": -1.95, "asymmetry": 0.0, "isotope": "91Zr", "quadrupole_coupling_size_MHz": 8.29, "highest_NQR_line_MHz": 2.49}, "Zr2": {"Vzz_1e21_V_per_m2": 3.85, "asymmetry": 0.0, "isotope": "91Zr", "quadrupole_coupling_size_MHz": 16.4, "highest_NQR_line_MHz": 4.91}, "C": {"Vzz_1e21_V_per_m2": 0.21, "asymmetry": 0.0}, "Bi": {"Vzz_1e21_V_per_m2": -61.8, "asymmetry": 0.0, "Vzz_axis": "along c", "isotope": "209Bi", "quadrupole_coupling_size_MHz": 630, "highest_NQR_line_MHz": 105}, "P": {"Vzz_1e21_V_per_m2": -0.81, "asymmetry": 0.0}}}, "structure": {"cell": {"a": 3.456, "c": 13.381}, "sites": [["Zr", "2g", 0, 0, 0.3674], ["Zr", "2h", "1/3", "2/3", 0.1819], ["C", "2i", "2/3", "1/3", 0.2709], ["Bi", "1a", 0, 0, 0], ["P", "1d", "1/3", "2/3", 0.5]], "relaxed_in": "r²SCAN", "starting_structure": "a calculated one from the Open Quantum Materials Database"}, "ground_state": {"method": "r²SCAN", "program": "dft", "energy_above_hull_meV_per_atom": 58, "magnetic_order": "none"}, "notes_on_the_results": {"notes": ["By Löwdin's projections, Bi's p orbital along the axis of Vzz holds 1.35 electrons, and the two across it 1.07 each on average. These counts move charge from anions to cations, so they compare only between sites with like neighbours, and to about 0.03 electron. In our tests such counts followed large changes of a gradient, but not always those of about 10%."]}, "run_times": {"this_property": ["r²SCAN single point with electric field gradients (8 atoms, 3,456 k-points, 800 eV cutoff): 33 s on 16 vCPUs (AMD EPYC).", "r²SCAN single point with electric field gradients (8 atoms, 1,620 k-points, 800 eV cutoff): 56 s on 4 vCPUs (AMD EPYC).", "r²SCAN single point (8 atoms, 784 k-points): 23 s on 4 vCPUs (AMD EPYC).", "Together these used 14 vCPU-minutes."]}}